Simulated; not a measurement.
{"formula": "La4Ge5Si2", "space_group": "P2/m", "property": "plasma frequency and Fermi velocity", "method": {"name": "r²SCAN", "program": "The DFT code and BoltzTraP2 26.3.1", "known_error": "In our tests on 28 metals, its plasma frequencies missed the measured ones by 13% in the median and were mostly too high, most of all in the magnets Fe and FeSn, at 1.7 and 2.6 times the measured."}, "notes": ["BoltzTraP2 interpolated the bands from 4350 irreducible k-points. The sums over the Fermi surface are at 300 K, without spin–orbit coupling. The plasma frequency is Drude's, unscreened. All electrons are taken to have one mean free path λ, which isn't calculated. Correlations that make electrons heavier are left out."], "values": {"plasma_frequency_eV": 3.14, "rms_fermi_velocity_1e5_m_per_s": 4.53, "resistivity_times_mean_free_path_1e-16_ohm_m2": 24.8, "lowest_plasma_frequency_eV": 2.52, "highest_plasma_frequency_eV": 3.92, "resistivity_times_mean_free_path_along_best_axis_1e-16_ohm_m2": 17.0, "resistivity_times_mean_free_path_along_worst_axis_1e-16_ohm_m2": 33.0}, "structure": {"cell": {"a": 7.125, "b": 4.519, "c": 8.154, "beta": 90.17}, "sites": [["La", "2m", 0.2488, 0, 0.6217], ["La", "2m", 0.2674, 0, 0.1309], ["Ge", "1b", 0, 0.5, 0], ["Ge", "2n", 0.0668, 0.5, 0.3498], ["Ge", "2n", 0.3862, 0.5, 0.8754], ["Si", "2n", 0.4121, 0.5, 0.3767]], "relaxed_in": "r²SCAN", "starting_structure": "a calculated one from the Alexandria database"}, "ground_state": {"method": "r²SCAN", "program": "dft", "energy_above_hull_meV_per_atom": 24, "magnetic_order": "none"}, "notes_on_the_results": {"notes": ["The plasma frequency is 3.92 eV at 3° from [10−1], 2.80 at 11° from [101] and 2.52 along b, with a root mean square of 3.14. On their own k-mesh, these sums have 0.44 states per eV and atom at the Fermi level.", "The resistivity times λ is 17.0 × 10⁻¹⁶ Ω m² at 4° from [10−1], 31.5 at 4° from [101] and 33.0 along b, with a harmonic mean of 24.8."]}, "run_times": {"this_property": ["r²SCAN single point with band energies, 10 runs (11 atoms, 168 k-points): from 12 s (bands at 320 k-points) to 78 s (bands at 2,175 k-points) on 16 vCPUs (AMD EPYC), summing to 5.7 min.", "BoltzTraP2, band interpolation and Boltzmann transport, 4 runs (11 atoms): from 3 s (5 bands, 84 irreducible k-points) to 15 s (6 bands, 1,533 irreducible k-points) on 4 vCPUs (AMD EPYC), summing to 26 s.", "BoltzTraP2, band interpolation and Boltzmann transport (11 atoms, 6 bands, 4,350 irreducible k-points): 45 s on 32 vCPUs (Intel Xeon).", "Together these used 1.9 vCPU-hours."]}}